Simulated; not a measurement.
{"material": "ZrO2 with N on 3.12% of the anion sites and compensating vacancies on 1.56% of the O sites, as a (001) film at 0% biaxial strain", "wanted": "its permittivity, stiffness and piezoelectric constants", "series": ["Fluorite oxides with 2 N on anion sites and 1 anion vacancy, in a cell of 32 formula units, as a (001) film at 0% strain: the host changes", "ZrO2 with 2 N on anion sites and 1 anion vacancy, in a cell of 32 formula units, as a (001) film: the strain changes"], "method": "Plane-wave PAW DFT in our DFT code, at 0 K, in a neutral periodic cell of 32 formula units, Zr32O61N2, with a smooth cutoff centred at 570 eV (510 in HSE06). Structures were searched with the learned potential PET-MAD, and relaxed on the forces of r²SCAN+rVV10. Vacancies and guest anions are on the lowest sites that a search of each stress-free phase found. The search for the tetragonal phase leans against forms in which Hf and Zr lose their eighth bond, so such a form can lie lower. The film is a bulk cell with no surfaces, whose plane is held at this strain from the same composition's stress-free polar phase (positive is tensile). It can stretch and shear out of that plane. The other phases are clamped to that plane, each in the lowest of the orientations that fit it best. One that wasn't found may last in an orientation that fits less well. Values in r²SCAN, PBEsol and LDA are each relaxed again in that functional, on its own lattice. Gaps are between the last filled and the first empty level on four k-points that include Γ, after a search for lower electronic states, and HSE06's are on the r²SCAN+rVV10 structures. Optical permittivities and Born charges are by perturbation theory, on k-points that our DFT code refines. The ions' harmonic response, the stiffness and the Berry phases are by finite differences on the k-point (¼, ¼, ¼).", "definitions": "Permittivities are relative and at fixed strain, stiffnesses are at fixed field, and piezoelectric constants are the proper ones. All are those of one domain, with no part from moving walls, hopping defects or a change of phase. Axes 1, 2 and 3 are x, y and z, which lie along or near each cell's a, b and c. In the polar phase a is the long axis, and c points along the polarisation as counted from the fluorite structure. The tetragonal phase has a cell like the fluorite's, and its fourfold axis is that of its largest shift, which is usually a. d33f is along the normal of the film, with the plane across it clamped. A mean is a third of the trace. Stiffnesses are the slopes of the stress in the strained state, and C13 is that of σ3. The effective polar frequency is that at which one vibration with all the Born charges' strength would give the ions' part of the permittivity. The shifts are means along axis 3, for a field or a strain along it, and linearity is tested only there. Coordinations are Hoppe's effective ones.", "known_errors": ["Mean errors of r²SCAN+rVV10 against measurements at room temperature, with marks that were set beforehand: monoclinic and polar fluorites' static permittivity, 17% on 4 values (mark 25%); bulk yttria-stabilised zirconia's static permittivity, 21% on 4 values (mark 20%) and 44% on 1 change with doping, which misses; doped tetragonal and cubic films' static permittivity, 41% on 6 values (mark 25%), which misses; yttria-stabilised zirconia's optical permittivity, 9% on 1 value (mark 10%).", "For HfO2 and its alloys alone, the sizes were off by these amounts: static permittivity −31 to +145% (8 values).", "For ZrO2 and its alloys alone, the sizes were off by these amounts: static permittivity −11 to +27% (6 values); optical permittivity +9% (1 value).", "Laboratories differ by up to about half on these permittivities. Stiffnesses, piezoelectric constants, strained films and uncompensated vacancies weren't checked against measurements.", "Against denser k-meshes, in one or two doped cells, the semilocal permittivities, stiffnesses and e33 moved by 0.2% at most, and the shears' e by under 2%, but the one k-point splits tetragonal HfO2's two equal principal values by up to 6%.", "In 16 polar cells VASP, along our DFT code's patterns of shifts, differed on average by 2.9% in the ions' part of ε33, 3.7% in e33 and 0.6% in C33.", "In 3 doped hafnias, the standard deviation between two or three quasi-random arrangements was 0 to 2% in the monoclinic phase's mean static permittivity, 1 to 5% in the polar one's, 18 to 39% in the tetragonal one's and 7 to 43% in e33.", "In 5 doped zirconias, the standard deviation between two or three quasi-random arrangements was 0 to 1% in the monoclinic phase's mean static permittivity, 1 to 10% in the polar one's, 2 to 7% in the tetragonal one's and 3 to 32% in e33."], "phases": {"polar orthorhombic (Pca2₁)": {"mean_static_permittivity": {"r²SCAN+rVV10": 24.9, "r²SCAN": 25.7, "PBEsol": 26.2, "LDA": 24.6}, "static_permittivity_normal_to_the_film": {"r²SCAN+rVV10": 27.3, "r²SCAN": 28.1, "PBEsol": 28.0, "LDA": 26.4}, "static_permittivity_11_22_33": {"r²SCAN+rVV10": [21.5, 26.0, 27.3], "r²SCAN": [22.0, 27.0, 28.1], "PBEsol": [22.7, 27.9, 28.0], "LDA": [21.4, 25.9, 26.4]}, "mean_optical_permittivity": {"r²SCAN+rVV10": 5.14, "r²SCAN": 5.12, "PBEsol": 5.61, "LDA": 5.59}, "e33_C_per_m2": {"r²SCAN+rVV10": -1.26, "r²SCAN": -1.1, "PBEsol": -1.19, "LDA": -1.39}, "e31_C_per_m2": {"r²SCAN+rVV10": -1.32, "r²SCAN": -1.57, "PBEsol": -1.24, "LDA": -0.87}, "e32_C_per_m2": {"r²SCAN+rVV10": -1.66, "r²SCAN": -1.65, "PBEsol": -1.56, "LDA": -1.5}, "e15_C_per_m2": {"r²SCAN+rVV10": -0.18, "r²SCAN": -0.23, "PBEsol": -0.19, "LDA": -0.11}, "e24_C_per_m2": {"r²SCAN+rVV10": 0.7, "r²SCAN": 0.7, "PBEsol": 0.74, "LDA": 0.75}, "d33f_pm_per_V": {"r²SCAN+rVV10": -3.26, "r²SCAN": -2.82, "PBEsol": -3.19, "LDA": -3.59}, "C11_C22_C33_GPa": {"r²SCAN+rVV10": [376, 386, 388], "r²SCAN": [357, 385, 390], "PBEsol": [365, 373, 375], "LDA": [398, 392, 389]}, "C23_C13_C12_GPa": {"r²SCAN+rVV10": [131, 115, 149], "r²SCAN": [131, 107, 139], "PBEsol": [130, 116, 148], "LDA": [139, 132, 167]}, "C44_C55_C66_GPa": {"r²SCAN+rVV10": [82, 84, 116], "r²SCAN": [81, 79, 112], "PBEsol": [77, 80, 111], "LDA": [81, 87, 119]}, "gap_eV": {"r²SCAN+rVV10": 3.67, "r²SCAN": 3.73, "PBEsol": 3.3, "LDA": 3.27, "HSE06": 4.64}, "lattice_constants_A": {"r²SCAN+rVV10": [5.266, 5.064, 5.102], "r²SCAN": [5.281, 5.075, 5.115], "PBEsol": [5.252, 5.054, 5.089], "LDA": [5.208, 5.02, 5.05]}, "what_explains_them_in_r²SCAN+rVV10": {"angles_deg": [89.9, 90.3, 90.0], "volume_per_cation_site_A3": 34.02, "density_g_per_cm3": 5.984, "by_element": {"Zr": {"coordination": 6.7, "bond_A": 2.146, "bader_charge_e": 2.67, "mean_born_charge_e": 5.33, "shift_against_O_pm_per_MV_per_cm": 0.93, "shift_against_O_pm_per_percent_of_strain": -1.02}, "O": {"coordination": 3.4, "bond_A": 2.146, "bader_charge_e": -1.35, "mean_born_charge_e": -2.69}, "N": {"coordination": 3.8, "bond_A": 2.138, "bader_charge_e": -1.69, "mean_born_charge_e": -3.19, "shift_against_O_pm_per_MV_per_cm": 0.5, "shift_against_O_pm_per_percent_of_strain": -0.85}}, "mean_stress_in_the_plane_GPa": 0.0, "anions'_mean_polar_shift_A": 0.273, "vacancies'_and_guest_anions'_sites": [{"what": "N", "bonded_sites": ["Zr", "Zr", "Zr", "Zr"], "nearest_vacancy_A": 4.2}, {"what": "N", "bonded_sites": ["Zr", "Zr", "Zr", "Zr"], "nearest_vacancy_A": 2.5}, {"what": "anion vacancy", "bonded_sites": ["Zr", "Zr", "Zr"]}], "effective_polar_frequency_per_cm": 308, "ions'_part_of_the_permittivity_33": {"linear": 22.2, "between fields of ±1 MV/cm": 22.3}, "with_the_ions_clamped": {"e33_C_per_m2": 0.63, "C33_GPa": 426}, "ions'_part_of_e33_C_per_m2": {"linear": -1.89, "between strains of ±0.5%": -1.89}}}, "tetragonal (P4₂/nmc)": {"orientation": "It has its fourfold axis in the film's plane.", "mean_static_permittivity": {"r²SCAN+rVV10": 46.4, "r²SCAN": 52.0, "PBEsol": 50.3, "LDA": 42.2}, "static_permittivity_normal_to_the_film": {"r²SCAN+rVV10": 59.4, "r²SCAN": 67.6, "PBEsol": 64.5, "LDA": 52.1}, "static_permittivity's_principal_values": {"r²SCAN+rVV10": [19.4, 55.1, 64.7], "r²SCAN": [19.4, 60.6, 75.9], "PBEsol": [20.8, 59.4, 70.8], "LDA": [21.0, 49.0, 56.5]}, "mean_optical_permittivity": {"r²SCAN+rVV10": 5.18, "r²SCAN": 5.15, "PBEsol": 5.66, "LDA": 5.66}, "gap_eV": {"r²SCAN+rVV10": 3.96, "r²SCAN": 3.99, "PBEsol": 3.56, "LDA": 3.49, "HSE06": 4.91}, "lattice_constants_A": {"r²SCAN+rVV10": [5.266, 5.064, 5.08], "r²SCAN": [5.281, 5.075, 5.094], "PBEsol": [5.252, 5.054, 5.066], "LDA": [5.208, 5.02, 5.022]}, "share_of_Hf_and_Zr_with_eight_bonds_of_those_that_vacancies_allow": {"r²SCAN+rVV10": 0.96, "r²SCAN": 0.93, "PBEsol": 0.93, "LDA": 1.0}, "what_explains_them_in_r²SCAN+rVV10": {"angles_deg": [89.6, 90.5, 90.0], "volume_per_cation_site_A3": 33.87, "density_g_per_cm3": 6.011, "by_element": {"Zr": {"coordination": 6.4, "bond_A": 2.151, "bader_charge_e": 2.68, "mean_born_charge_e": 5.4, "shift_against_O_pm_per_MV_per_cm": 2.24}, "O": {"coordination": 3.3, "bond_A": 2.15, "bader_charge_e": -1.35, "mean_born_charge_e": -2.72}, "N": {"coordination": 3.8, "bond_A": 2.166, "bader_charge_e": -1.74, "mean_born_charge_e": -3.35, "shift_against_O_pm_per_MV_per_cm": 1.18}}, "mean_stress_in_the_plane_GPa": 1.5, "anions'_mean_tetragonal_shift_along_a_b_c_A": [0.27, 0.0, 0.0], "vacancies'_and_guest_anions'_sites": [{"what": "N", "bonded_sites": ["Zr", "Zr", "Zr", "Zr"], "nearest_vacancy_A": 2.6}, {"what": "anion vacancy", "bonded_sites": ["Zr", "Zr", "Zr", "Zr"]}, {"what": "N", "bonded_sites": ["Zr", "Zr", "Zr", "Zr"], "nearest_vacancy_A": 2.6}], "effective_polar_frequency_per_cm": 215, "ions'_part_of_the_permittivity_33": {"linear": 54.1, "between fields of ±1 MV/cm": 54.1}}}, "monoclinic (P2₁/c)": {"orientation": "It has its long axis (when stress-free) along the film's normal and its twofold axis in the film's plane.", "mean_static_permittivity": {"r²SCAN+rVV10": 19.7, "r²SCAN": 20.2, "PBEsol": 20.6, "LDA": 19.4}, "static_permittivity_normal_to_the_film": {"r²SCAN+rVV10": 16.8, "r²SCAN": 17.3, "PBEsol": 17.5, "LDA": 16.5}, "static_permittivity's_principal_values": {"r²SCAN+rVV10": [16.5, 21.2, 21.4], "r²SCAN": [16.9, 21.6, 22.0], "PBEsol": [17.3, 22.1, 22.5], "LDA": [16.3, 20.6, 21.2]}, "mean_optical_permittivity": {"r²SCAN+rVV10": 4.99, "r²SCAN": 4.96, "PBEsol": 5.42, "LDA": 5.41}, "gap_eV": {"r²SCAN+rVV10": 3.78, "r²SCAN": 3.84, "PBEsol": 3.39, "LDA": 3.35, "HSE06": 4.77}, "lattice_constants_A": {"r²SCAN+rVV10": [5.266, 5.064, 5.298], "r²SCAN": [5.281, 5.075, 5.325], "PBEsol": [5.252, 5.054, 5.302], "LDA": [5.208, 5.02, 5.252]}, "what_explains_them_in_r²SCAN+rVV10": {"angles_deg": [98.7, 89.9, 90.0], "volume_per_cation_site_A3": 34.92, "density_g_per_cm3": 5.83, "by_element": {"Zr": {"coordination": 6.6, "bond_A": 2.14, "bader_charge_e": 2.67, "mean_born_charge_e": 5.27, "shift_against_O_pm_per_MV_per_cm": 0.47}, "N": {"coordination": 3.8, "bond_A": 2.138, "bader_charge_e": -1.7, "mean_born_charge_e": -3.22, "shift_against_O_pm_per_MV_per_cm": 0.06}, "O": {"coordination": 3.4, "bond_A": 2.14, "bader_charge_e": -1.34, "mean_born_charge_e": -2.66}}, "mean_stress_in_the_plane_GPa": -1.1, "vacancies'_and_guest_anions'_sites": [{"what": "N", "bonded_sites": ["Zr", "Zr", "Zr", "Zr"], "nearest_vacancy_A": 4.0}, {"what": "N", "bonded_sites": ["Zr", "Zr", "Zr", "Zr"], "nearest_vacancy_A": 2.5}, {"what": "anion vacancy", "bonded_sites": ["Zr", "Zr", "Zr"]}], "effective_polar_frequency_per_cm": 353, "ions'_part_of_the_permittivity_33": {"linear": 12.0, "between fields of ±1 MV/cm": 12.1}}}}, "r²SCAN+rVV10_structure_of_the_polar_phase": {"cell_A": [[10.532, 0.0, 0.0], [0.0, 10.129, 0.0], [-0.046, 0.016, 10.205]], "fractional_positions": {"Zr": "0.9857 0.9927 0.9997; 0.9732 0.9713 0.4863; 0.0154 0.7565 0.7506; 0.0130 0.7567 0.2492; 0.9825 0.4944 0.0053; 0.9882 0.4834 0.5036; 0.0113 0.2695 0.7650; 0.0165 0.2598 0.2508; 0.7676 0.9923 0.7508; 0.7661 0.9897 0.2497; 0.7346 0.7599 0.9998; 0.7350 0.7582 0.5010; 0.7639 0.4936 0.7492; 0.7672 0.4916 0.2534; 0.7336 0.2585 0.0023; 0.7352 0.2573 0.5023; 0.4843 0.9913 0.0005; 0.4831 0.9903 0.5008; 0.5143 0.7590 0.7515; 0.5156 0.7591 0.2492; 0.4836 0.4934 0.9969; 0.4892 0.4957 0.4983; 0.5159 0.2586 0.7506; 0.5181 0.2591 0.2492; 0.2629 0.9922 0.7517; 0.2638 0.9912 0.2513; 0.2342 0.7588 0.9985; 0.2334 0.7583 0.5000; 0.2603 0.4865 0.7420; 0.2658 0.4960 0.2472; 0.2363 0.2592 0.0005; 0.2502 0.2660 0.4923", "O": "0.8655 0.8577 0.8744; 0.8788 0.8513 0.6280; 0.8847 0.8572 0.1207; 0.9323 0.5906 0.8219; 0.8174 0.5873 0.5688; 0.9374 0.5838 0.3162; 0.8160 0.5923 0.0725; 0.8640 0.3602 0.8796; 0.8806 0.3542 0.6304; 0.8691 0.3532 0.3791; 0.8835 0.3561 0.1274; 0.9343 0.0914 0.8210; 0.8361 0.0973 0.5749; 0.9308 0.0941 0.3224; 0.8184 0.0918 0.0696; 0.6155 0.8954 0.8748; 0.6335 0.8973 0.6244; 0.6116 0.8939 0.3747; 0.6341 0.8934 0.1241; 0.6828 0.6611 0.8196; 0.5643 0.6617 0.5724; 0.6811 0.6568 0.3210; 0.5656 0.6608 0.0675; 0.6145 0.3938 0.8743; 0.6352 0.3936 0.6242; 0.6189 0.3930 0.3752; 0.6348 0.3946 0.1249; 0.6837 0.1604 0.8207; 0.5691 0.1568 0.5725; 0.6819 0.1576 0.3236; 0.5677 0.1584 0.0722; 0.3657 0.8571 0.8752; 0.3811 0.8564 0.6249; 0.3647 0.8579 0.3749; 0.3836 0.8576 0.1250; 0.4319 0.5901 0.8171; 0.3142 0.5869 0.5641; 0.4340 0.5931 0.3189; 0.3165 0.5915 0.0684; 0.3628 0.3555 0.8698; 0.3917 0.3594 0.6206; 0.3716 0.3617 0.3689; 0.3854 0.3568 0.1212; 0.4309 0.0921 0.8226; 0.3083 0.0932 0.5753; 0.4276 0.0969 0.3267; 0.3177 0.0929 0.0748; 0.1152 0.8915 0.8736; 0.1282 0.8988 0.6219; 0.1182 0.8909 0.3713; 0.1346 0.8946 0.1230; 0.1844 0.6584 0.8162; 0.0680 0.6560 0.5718; 0.1845 0.6611 0.3189; 0.0672 0.6609 0.0672; 0.1150 0.3984 0.8794; 0.1213 0.3960 0.3701; 0.1351 0.3935 0.1242; 0.1769 0.1561 0.8244; 0.1744 0.1527 0.3360; 0.0686 0.1599 0.0743", "N": "0.8659 0.8521 0.3736; 0.1293 0.3616 0.6216"}}, "run_times": ["one phase's search with PET-MAD, and its r²SCAN+rVV10 relaxations in our DFT code, 2 runs (95 atoms): 1,116 to 1,237 s each on 4 vCPUs (AMD EPYC).", "one phase's search with PET-MAD, and its r²SCAN+rVV10 relaxations in our DFT code, 4 runs (95 atoms): 667 to 2,315 s each on 8 vCPUs (AMD EPYC).", "one phase's r²SCAN+rVV10 relaxations in our DFT code as a clamped film, with starts and steps from PET-MAD, 3 runs (95 atoms): 141 to 625 s each on 8 vCPUs (Intel Xeon).", "r²SCAN+rVV10 relaxations and responses to fields and strains, for 3 phases, in our DFT code (95 atoms): 5,529 s on 16 vCPUs (Intel Xeon).", "the phases relaxed again in r²SCAN, in our DFT code, with steps from PET-MAD (95 atoms): 158 s on 8 vCPUs (AMD EPYC).", "r²SCAN relaxations and responses to fields and strains, for 3 phases, in our DFT code (95 atoms): 3,119 s on 16 vCPUs (Intel Xeon).", "the phases relaxed again in PBEsol, in our DFT code, with steps from PET-MAD (95 atoms): 102 s on 8 vCPUs (AMD EPYC).", "PBEsol relaxations and responses to fields and strains, for 3 phases, in our DFT code (95 atoms): 1,508 s on 16 vCPUs (Intel Xeon).", "the phases relaxed again in LDA, in our DFT code, with steps from PET-MAD (95 atoms): 164 s on 8 vCPUs (Intel Xeon).", "LDA relaxations and responses to fields and strains, for 3 phases, in our DFT code (95 atoms): 2,002 s on 16 vCPUs (Intel Xeon).", "HSE06 single points in our DFT code, with a search for lower electronic states (95 atoms): 24 s on one H100."]}